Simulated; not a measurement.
{"formula": "C14H42CdN4O16", "space_group": "C2", "property": "electric field gradients and quadrupole couplings", "method": {"name": "r²SCAN+rVV10", "program": "dft", "known_error": "In our tests on 74 crystals, 83 quadrupole couplings of various elements lay typically 10% from the measured ones, and within 25% four times in five, though small ones can be far off."}, "notes": ["The gradients are for atoms at rest. Vzz is the tensor's principal value of largest size. A coupling is the size of eQVzz/h, for the isotope's tabulated quadrupole moment Q (Stone, IAEA, INDC(NDS)-0833, 2021). A site's number counts its element's sites in the structure's order.", "Our tests had no ²H, and no ¹⁴N in a molecule. Where water or a CH₃, NH₃ or NH₄ group turns, a measured coupling is an average, and can be far smaller.", "The remaining notes are on the crystal's structure and ground state.", "The gap in r²SCAN+rVV10 is typically 20 to 30% too narrow, by our tests."], "caution": "Some of these results are doubtful; see the notes after them.", "structure": {"cell": {"a": 14.964, "b": 10.366, "c": 7.905, "beta": 97.14}, "sites": [["N", "4c", 0.0062, 0.0058, 0.2784], ["N", "4c", 0.2186, 0.1218, 0.7885], ["H", "4c", 0.0048, 0.2443, 0.1366], ["H", "4c", 0.0078, 0.93, 0.6471], ["H", "4c", 0.0459, 0.2564, 0.3551], ["H", "4c", 0.0622, 0.319, 0.7208], ["H", "4c", 0.0651, 0.6496, 0.8102], ["H", "4c", 0.0707, 0.0342, 0.3142], ["H", "4c", 0.0804, 0.1105, 0.5781], ["H", "4c", 0.0625, 0.5353, 0.3059], ["H", "4c", 0.0963, 0.5374, 0.6965], ["H", "4c", 0.0792, 0.5011, 0.046], ["H", "4c", 0.0858, 0.7352, 0.5846], ["H", "4c", 0.1207, 0.802, 0.4294], ["H", "4c", 0.1541, 0.2889, 0.1315], ["H", "4c", 0.1777, 0.4365, 0.5112], ["H", "4c", 0.2039, 0.3684, 0.9673], ["H", "4c", 0.2225, 0.1438, 0.6627], ["H", "4c", 0.2194, 0.603, 0.966], ["H", "4c", 0.2621, 0.2361, 0.4169], ["H", "4c", 0.2404, 0.3857, 0.6761], ["H", "4c", 0.2422, 0.0924, 0.3963], ["H", "4c", 0.2578, 0.3705, 0.1795], ["Cd", "2a", 0, 0.9348, 0], ["C", "4c", 0.0147, 0.2411, 0.7348], ["C", "4c", 0.0574, 0.1112, 0.704], ["C", "4c", 0.1391, 0.0935, 0.8377], ["C", "4c", 0.1427, 0.4963, 0.1321], ["C", "4c", 0.1453, 0.7383, 0.096], ["C", "4c", 0.1924, 0.3731, 0.1008], ["C", "4c", 0.1999, 0.6151, 0.0938], ["O", "4c", 0.047, 0.5974, 0.7064], ["O", "4c", 0.0891, 0.7575, 0.9648], ["O", "4c", 0.1147, 0.8139, 0.55], ["O", "4c", 0.1235, 0.5003, 0.304], ["O", "4c", 0.1297, 0.0604, 0.9856], ["O", "4c", 0.1554, 0.8119, 0.2225], ["O", "4c", 0.195, 0.4495, 0.6334], ["O", "4c", 0.2155, 0.1729, 0.4318]], "relaxed_in": "r²SCAN+rVV10", "starting_structure": "a measured one from the Crystallography Open Database"}, "values": {"sites": {"N1": {"Vzz_1e21_V_per_m2": -7.41, "asymmetry": 0.36, "Vzz_axis": "at 67° to the line to its nearest atom, an H", "isotope": "14N", "quadrupole_coupling_size_MHz": 3.66, "highest_NQR_line_MHz": 3.07}, "N2": {"Vzz_1e21_V_per_m2": -6.57, "asymmetry": 0.46, "Vzz_axis": "at 90° to the line to its nearest atom, an H", "isotope": "14N", "quadrupole_coupling_size_MHz": 3.25, "highest_NQR_line_MHz": 2.81}, "H1": {"Vzz_1e21_V_per_m2": 2.81, "asymmetry": 0.03, "isotope": "2H", "quadrupole_coupling_size_MHz": 0.194, "highest_NQR_line_MHz": 0.147}, "H2": {"Vzz_1e21_V_per_m2": 3.36, "asymmetry": 0.1, "isotope": "2H", "quadrupole_coupling_size_MHz": 0.232, "highest_NQR_line_MHz": 0.18}, "H3": {"Vzz_1e21_V_per_m2": 2.75, "asymmetry": 0.04, "isotope": "2H", "quadrupole_coupling_size_MHz": 0.19, "highest_NQR_line_MHz": 0.144}, "H4": {"Vzz_1e21_V_per_m2": 2.78, "asymmetry": 0.03, "isotope": "2H", "quadrupole_coupling_size_MHz": 0.192, "highest_NQR_line_MHz": 0.146}, "H5": {"Vzz_1e21_V_per_m2": 2.92, "asymmetry": 0.13, "isotope": "2H", "quadrupole_coupling_size_MHz": 0.202, "highest_NQR_line_MHz": 0.158}, "H6": {"Vzz_1e21_V_per_m2": 3.55, "asymmetry": 0.12, "isotope": "2H", "quadrupole_coupling_size_MHz": 0.245, "highest_NQR_line_MHz": 0.191}, "H7": {"Vzz_1e21_V_per_m2": 2.65, "asymmetry": 0.05, "isotope": "2H", "quadrupole_coupling_size_MHz": 0.183, "highest_NQR_line_MHz": 0.139}, "H8": {"Vzz_1e21_V_per_m2": 3.2, "asymmetry": 0.18, "isotope": "2H", "quadrupole_coupling_size_MHz": 0.221, "highest_NQR_line_MHz": 0.176}, "H9": {"Vzz_1e21_V_per_m2": 3.62, "asymmetry": 0.1, "isotope": "2H", "quadrupole_coupling_size_MHz": 0.25, "highest_NQR_line_MHz": 0.194}, "H10": {"Vzz_1e21_V_per_m2": 2.6, "asymmetry": 0.05, "isotope": "2H", "quadrupole_coupling_size_MHz": 0.18, "highest_NQR_line_MHz": 0.137}, "H11": {"Vzz_1e21_V_per_m2": 3.56, "asymmetry": 0.11, "isotope": "2H", "quadrupole_coupling_size_MHz": 0.246, "highest_NQR_line_MHz": 0.191}, "H12": {"Vzz_1e21_V_per_m2": 3.62, "asymmetry": 0.1, "isotope": "2H", "quadrupole_coupling_size_MHz": 0.25, "highest_NQR_line_MHz": 0.194}, "H13": {"Vzz_1e21_V_per_m2": 2.8, "asymmetry": 0.03, "isotope": "2H", "quadrupole_coupling_size_MHz": 0.194, "highest_NQR_line_MHz": 0.147}, "H14": {"Vzz_1e21_V_per_m2": 3.6, "asymmetry": 0.11, "isotope": "2H", "quadrupole_coupling_size_MHz": 0.248, "highest_NQR_line_MHz": 0.193}, "H15": {"Vzz_1e21_V_per_m2": 2.81, "asymmetry": 0.04, "isotope": "2H", "quadrupole_coupling_size_MHz": 0.194, "highest_NQR_line_MHz": 0.148}, "H16": {"Vzz_1e21_V_per_m2": 2.75, "asymmetry": 0.2, "isotope": "2H", "quadrupole_coupling_size_MHz": 0.19, "highest_NQR_line_MHz": 0.152}, "H17": {"Vzz_1e21_V_per_m2": 2.62, "asymmetry": 0.04, "isotope": "2H", "quadrupole_coupling_size_MHz": 0.181, "highest_NQR_line_MHz": 0.138}, "H18": {"Vzz_1e21_V_per_m2": 3.81, "asymmetry": 0.12, "isotope": "2H", "quadrupole_coupling_size_MHz": 0.263, "highest_NQR_line_MHz": 0.205}, "H19": {"Vzz_1e21_V_per_m2": 3.54, "asymmetry": 0.11, "isotope": "2H", "quadrupole_coupling_size_MHz": 0.244, "highest_NQR_line_MHz": 0.19}, "H20": {"Vzz_1e21_V_per_m2": 3.41, "asymmetry": 0.14, "isotope": "2H", "quadrupole_coupling_size_MHz": 0.236, "highest_NQR_line_MHz": 0.185}, "H21": {"Vzz_1e21_V_per_m2": 2.74, "asymmetry": 0.03, "isotope": "2H", "quadrupole_coupling_size_MHz": 0.189, "highest_NQR_line_MHz": 0.143}, "Cd": {"Vzz_1e21_V_per_m2": -7.11, "asymmetry": 0.47}, "C1": {"Vzz_1e21_V_per_m2": 1.12, "asymmetry": 0.2}, "C2": {"Vzz_1e21_V_per_m2": 2.2, "asymmetry": 0.47}, "C3": {"Vzz_1e21_V_per_m2": 3.77, "asymmetry": 0.45}, "C4": {"Vzz_1e21_V_per_m2": 3.32, "asymmetry": 0.44}, "C5": {"Vzz_1e21_V_per_m2": 3.96, "asymmetry": 0.36}, "C6": {"Vzz_1e21_V_per_m2": 0.77, "asymmetry": 0.53}, "C7": {"Vzz_1e21_V_per_m2": 2.67, "asymmetry": 0.36}, "O1": {"Vzz_1e21_V_per_m2": -12.0, "asymmetry": 0.92, "isotope": "17O", "quadrupole_coupling_size_MHz": 7.4, "highest_NQR_line_MHz": 1.98}, "O2": {"Vzz_1e21_V_per_m2": -9.82, "asymmetry": 0.96, "isotope": "17O", "quadrupole_coupling_size_MHz": 6.08, "highest_NQR_line_MHz": 1.62}, "O3": {"Vzz_1e21_V_per_m2": -12.8, "asymmetry": 0.88, "isotope": "17O", "quadrupole_coupling_size_MHz": 7.92, "highest_NQR_line_MHz": 2.14}, "O4": {"Vzz_1e21_V_per_m2": -16.2, "asymmetry": 0.94, "isotope": "17O", "quadrupole_coupling_size_MHz": 10.0, "highest_NQR_line_MHz": 2.67}, "O5": {"Vzz_1e21_V_per_m2": -12.2, "asymmetry": 0.56, "isotope": "17O", "quadrupole_coupling_size_MHz": 7.58, "highest_NQR_line_MHz": 2.16}, "O6": {"Vzz_1e21_V_per_m2": -13.5, "asymmetry": 0.45, "isotope": "17O", "quadrupole_coupling_size_MHz": 8.38, "highest_NQR_line_MHz": 2.42}, "O7": {"Vzz_1e21_V_per_m2": -13.1, "asymmetry": 0.87, "isotope": "17O", "quadrupole_coupling_size_MHz": 8.11, "highest_NQR_line_MHz": 2.19}, "O8": {"Vzz_1e21_V_per_m2": -13.8, "asymmetry": 0.8, "isotope": "17O", "quadrupole_coupling_size_MHz": 8.55, "highest_NQR_line_MHz": 2.34}}}, "ground_state": {"method": "r²SCAN+rVV10", "program": "dft", "energy_above_hull_meV_per_atom": 79, "magnetic_order": "none"}, "notes_on_the_results": {"notes": ["By Löwdin's projections, N1's p orbital along the axis of Vzz holds 1.73 electrons, and the two across it 1.27 each on average; N2's p orbital along the axis of Vzz holds 1.58 electrons, and the two across it 1.24 each on average. These counts move charge from anions to cations, so they compare only between sites with like neighbours, and to about 0.03 electron. In our tests such counts followed large changes of a gradient, but not always those of about 10%.", "Where the asymmetry is near 1, Vzz's sign and axis say little.", "The remaining notes are on the crystal's structure and ground state.", "Its volume ends 5% smaller than in the measured structure from which it began. The calculation leaves out thermal and zero-point expansion."]}, "run_times": {"this_property": ["r²SCAN+rVV10 single point with electric field gradients (77 atoms, 64 k-points): 29 s on 16 vCPUs (AMD EPYC).", "r²SCAN+rVV10 single point (77 atoms, 64 k-points): 46 s on 16 vCPUs (AMD EPYC).", "Together these used 20 vCPU-minutes."]}}